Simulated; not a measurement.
{"formula": "AuSn", "space_group": "Pnma", "property": "surface energy and work function", "of": {"face": "(2 1 0)", "termination": "AuSn, with AuSn at 0.34 Å beneath it as cut"}, "method": {"name": "r²SCAN on a slab", "program": "dft", "known_error": "In our r²SCAN tests, work functions were 0.2 eV too low on average and up to 0.7 (37 faces of 16 crystals), and five elements' mean surface energies within 21% of measurement; compounds' are untested."}, "notes": ["The surface stress is rough: in our test on one face of a metal, it went from 0.8 to 1.9 N/m with the mesh and the thickness.", "The cut breaks 12.6 Au–Sn (2.87 to 2.94 Å) and 3.2 Au–Au (3.03 Å) bonds per nm², for the two new faces together.", "The slab is bare and stoichiometric. A learned potential (PET-OMat) chose its cut and starting positions, from which r²SCAN relaxed it. A reconstruction may have been missed, and no other thickness was tried.", "The values leave out spin–orbit coupling."], "structure": {"cell": {"a": 8.609, "b": 3.639, "c": 5.614}, "sites": [["Au", "4c", 0.0908, 0.25, 0.1654], ["Sn", "4c", 0.1516, 0.25, 0.6585]], "relaxed_in": "r²SCAN", "starting_structure": "a calculated one from the Alexandria database", "slab": {"atoms": 32, "thickness_A": 11.1, "surface_cell": {"a": 5.61, "b": 11.27, "gamma": 90.0}}}, "values": {"surface_energy_J_per_m2": 0.44, "work_function_eV": 4.28, "tensile_surface_stress_averaged_over_directions_N_per_m": 1.2, "outer_atoms_move_out_from_slab_middle_A": {"Sn": -0.17, "Au": -0.09}}, "ground_state": {"method": "r²SCAN", "program": "dft", "energy_above_hull_meV_per_atom": 32, "magnetic_order": "none"}, "notes_on_the_results": {"notes": ["The remaining notes are on the crystal's structure and ground state.", "The crystal lies 32 meV per atom above another structure of this formula, a measured one (COD 1510301) in space group P6_3/mmc."]}, "run_times": {"this_property": ["The learned potential PET-OMat, first guess at the structure, which DFT may not use (8 atoms): 8 s on 4 vCPUs (AMD EPYC).", "The learned potential PET-OMat, screening and relaxations of candidate slabs, 3 runs (at most 112 atoms): from 48 s (1 face) to 6.3 min (13 faces) on 16 vCPUs (AMD EPYC), summing to 9.5 min.", "r²SCAN relaxation in a fixed cell, 4 runs (cell with vacuum): from 18 s (16 atoms, 70 k-points, 4 steps) to 73 s (32 atoms, 28 k-points, 6 steps) on 16 vCPUs (AMD EPYC), summing to 2.6 min.", "r²SCAN single point, 7 runs: from 13 s (8 atoms, 1,200 k-points) to 53 s (32 atoms, 50 k-points, cell with vacuum) on 16 vCPUs (AMD EPYC), summing to 3.2 min.", "Together these used 4.1 vCPU-hours.", "These runs were for 4 cuts of its faces together."]}}